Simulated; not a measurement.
{"formula": "Y5Pt4", "space_group": "Pnma", "property": "electric field gradients and quadrupole couplings", "method": {"name": "r²SCAN", "program": "dft", "known_error": "These runs use's own PAW data, which differ from the ground state's."}, "notes": ["The gradients are for atoms at rest. Vzz is the tensor's principal value of largest size. A site's number counts its element's sites in the structure's order.", "Spin–orbit coupling is left out, which can move the gradients at and beside Pt. In our tests it moved some heavy elements' by next to nothing, and Bi's in Bi₂Se₃ by over half."], "caution": "Some of these results are doubtful; see the notes after them.", "structure": {"cell": {"a": 7.506, "b": 14.614, "c": 7.574}, "sites": [["Y", "4c", 0.1794, 0.25, 0.0117], ["Y", "8d", 0.0044, 0.5934, 0.6811], ["Y", "8d", 0.1585, 0.6216, 0.1671], ["Pt", "4c", 0.0457, 0.25, 0.6132], ["Pt", "4c", 0.3105, 0.25, 0.3601], ["Pt", "8d", 0.1816, 0.0418, 0.9677]], "relaxed_in": "r²SCAN", "starting_structure": "a calculated one from the Materials Project"}, "values": {"sites": {"Y1": {"Vzz_1e21_V_per_m2": -2.07, "asymmetry": 0.21}, "Y2": {"Vzz_1e21_V_per_m2": -3.03, "asymmetry": 0.22}, "Y3": {"Vzz_1e21_V_per_m2": -2.4, "asymmetry": 0.75}, "Pt1": {"Vzz_1e21_V_per_m2": -25.2, "asymmetry": 0.26, "Vzz_axis": "towards a neighbouring Pt"}, "Pt2": {"Vzz_1e21_V_per_m2": -22.9, "asymmetry": 0.34, "Vzz_axis": "towards a neighbouring Pt"}, "Pt3": {"Vzz_1e21_V_per_m2": 21.0, "asymmetry": 0.52, "Vzz_axis": "at 30° to its shortest bond (to Y)"}}}, "ground_state": {"method": "r²SCAN", "program": "dft", "energy_above_hull_meV_per_atom": 9, "magnetic_order": "none"}, "notes_on_the_results": {"notes": ["By Löwdin's projections in the DFT code, Pt1's d orbitals hold 9.06 electrons, and dxy + dx²−y² − (dxz + dyz)/2 − dz² is +0.03, with z along the axis of Vzz; Pt2's d orbitals hold 9.07 electrons, and dxy + dx²−y² − (dxz + dyz)/2 − dz² is 0.00, with z along the axis of Vzz; Pt3's d orbitals hold 9.05 electrons, and dxy + dx²−y² − (dxz + dyz)/2 − dz² is +0.01, with z along the axis of Vzz. These counts move charge from anions to cations, so they compare only between sites with like neighbours, and to about 0.03 electron. A positive imbalance makes Vzz more positive, but uneven p orbitals, which aren't counted, often outweigh it.", "The gradient at Pt1, Pt2 and Pt3 is what is left of large parts that cancel.", "At Y1, Y2 and Y3, a coarser mesh of k-points may change the gradient by up to a quarter, or by 0.04 × 10²¹ V/m² where it is small.", "We haven't compared a gradient at Pt1, Pt2 and Pt3 with measurement, so the known error doesn't cover it."]}, "run_times": {"this_property": ["r²SCAN single point with electric field gradients (36 atoms, 144 k-points): 84 s on 16 vCPUs (Intel Xeon).", "r²SCAN single point with electric field gradients on a coarser k-mesh as a check (36 atoms, 64 k-points): 1.9 min on 4 vCPUs (Intel Xeon).", "r²SCAN single point (36 atoms, 120 k-points): 76 s on 16 vCPUs (AMD EPYC).", "Together these used 50 vCPU-minutes."]}}